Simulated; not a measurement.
{"formula": "MnRhPtGa", "space_group": "I-4m2", "property": "relaxed structure and formation energy", "method": {"name": "r²SCAN", "program": "our DFT code", "known_error": "On magnetic metals in our tests, it missed measured formation enthalpies by 0.08 eV per atom and volumes by 2% on average. Its competing phases and elements may have used any of our builds. Put on one zero, their energies agreed within 0.13 meV per atom in nine of ten, but about one magnetic run in fifty ended in another state."}, "notes": ["A learned potential took the relaxation's first steps, and DFT finished it. No distortion of lower symmetry was looked for, except any that an order of spins or orbitals brings, so the crystal may be unstable against one.", "The values with spin–orbit coupling rest on a further run, with no atom moved and the spins started along c. All the others leave it out. In our tests on six compounds, our DFT code and VASP differed by 0.01 eV per atom on average in the coupling's effect on the formation energy.", "The hull is built from a list of measured and predicted phases of these elements, in the same method. Most of those were relaxed by a learned potential and then loosely by DFT, which in a few left the potential's cell as it was.", "In our tests the cohesive energies of 22 transition metals missed by 0.4 eV per atom on average, and a compound carries its elements' errors in proportion.", "The states at the Fermi level are averaged over about 0.1 eV.", "Our list of phases has no other structure of this formula, so none was compared.", "r²SCAN can give a metal moments that are too large, or that the real one lacks, and can choose the wrong order."], "caution": "Some of these results are doubtful; see the notes after them.", "values": {"formation_energy_eV_per_atom": -0.714, "energy_above_hull_meV_per_atom": 32, "cohesive_energy_eV_per_atom": 5.01, "band_gap_eV": 0.0, "states_at_fermi_level_per_eV_per_atom": 0.16, "unenhanced_sommerfeld_coefficient_mJ_per_K2_per_mol_of_atoms": 0.38, "density_g_per_cm3": 12.41, "volume_Å3_per_atom": 14.14, "magnetic_order": "antiferromagnetic", "kind_of_order_is_decided_in_this_method": true, "net_moment_μB_per_formula_unit": 0.0, "formation_energy_with_spin_orbit_eV_per_atom": -0.7, "band_gap_with_spin_orbit_eV": 0.0, "states_at_fermi_level_with_spin_orbit_per_eV_per_atom": 0.16, "dimensions_of_bonding": 3, "is_polar": false, "nearest_neighbours_Å": {"Mn–Pt": 2.66, "Mn–Rh": 2.66, "Rh–Ga": 2.66}, "neighbours": {"Mn": "4 Rh at 2.66 Å, 4 Pt at 2.66 Å and 4 Ga at 2.88 Å [cuboctahedron]", "Rh": "4 Mn at 2.66 Å, 4 Ga at 2.66 Å and 4 Pt at 2.88 Å [cuboctahedron]", "Pt": "4 Mn at 2.66 Å, 4 Ga at 2.66 Å and 4 Rh at 2.88 Å [cuboctahedron]", "Ga": "4 Rh at 2.66 Å, 4 Pt at 2.66 Å and 4 Mn at 2.88 Å [cuboctahedron]"}, "lowest_mixture_of_other_formulas": [{"formula": "MnRh6Ga5", "space_group": "Cmmm", "share_of_atoms": 0.5, "formation_energy_eV_per_atom": -0.741, "structure_is_from": "Alexandria"}, {"formula": "MnPt", "space_group": "P4/mmm", "share_of_atoms": 0.417, "formation_energy_eV_per_atom": -0.76, "structure_is_from": "the Materials Project"}, {"formula": "PtGa", "space_group": "P6_3/mmc", "share_of_atoms": 0.083, "formation_energy_eV_per_atom": -0.708, "structure_is_from": "Alexandria"}], "energy_above_that_mixture_meV_per_atom": 32}, "structure": {"cell": {"a": 4.074, "c": 6.816}, "sites": [["Mn", "2a", 0, 0, 0], ["Rh", "2c", 0, 0.5, 0.25], ["Pt", "2d", 0, 0.5, 0.75], ["Ga", "2b", 0, 0, 0.5]], "relaxed_in": "r²SCAN", "before_relaxation": {"source": "a calculated one from the Open Quantum Materials Database", "space_group": "F-43m", "cell": {"a": 6.133}, "sites": [["Mn", "4a", 0, 0, 0], ["Rh", "4c", 0.25, 0.25, 0.25], ["Pt", "4d", 0.75, 0.75, 0.75], ["Ga", "4b", 0.5, 0.5, 0.5]]}}, "notes_on_the_results": {"notes": ["The crystal's relaxation began in space group F-43m with 4 atoms in the primitive cell, and didn't keep that symmetry.", "The formation energy is relative to antiferromagnetic δ-Mn (lower in r²SCAN than its usual form), fcc Rh, fcc Pt and α-Ga.", "Against the structure on which the magnetic orders were first compared, the lowest one's relaxation strains the crystal by up to 11.1%.", "Its electrons could fill whole bands, but these overlap the next by at least 1.60 eV."]}, "run_times": {"relaxation_and_ground_state": ["The learned potential PET-OMat, first guess at the structure, which DFT may not use (4 atoms): 7 s on 4 vCPUs (AMD EPYC).", "Our DFT code, r²SCAN single point, 9 runs (spin-polarised): from 6 s (4 atoms, 6×6×6 k-mesh) to 34 s (8 atoms, 720 k-points) on 4 vCPUs (AMD EPYC), summing to 2.2 min.", "Our DFT code, r²SCAN single point, 2 runs (16 atoms, 256 k-points, spin-polarised, light settings): 11 to 15 s each on 16 vCPUs (AMD EPYC).", "Our DFT code, r²SCAN relaxation (4 atoms, 9×9×9 k-mesh, spin-polarised, 4 steps): 10 s on 4 vCPUs (AMD EPYC).", "Our DFT code, r²SCAN relaxation, 5 runs (spin-polarised): from 11 s (8 atoms, 384 k-points, 4 steps) to 20 s (8 atoms, 360 k-points, 9 steps) on 16 vCPUs (AMD EPYC), summing to 71 s.", "Our DFT code, r²SCAN single point with band energies (8 atoms, 720 k-points, bands at 193 k-points, spin-polarised): 21 s on 16 vCPUs (AMD EPYC).", "Our DFT code, r²SCAN single point with density of states (8 atoms, 245 k-points, 1,960-point k-mesh for the density of states, spin-polarised): 20 s on 16 vCPUs (AMD EPYC).", "Our DFT code, r²SCAN+SOC single point with density of states (8 atoms, 245 k-points, 1,960-point k-mesh for the density of states): 20 s on 16 vCPUs (AMD EPYC).", "Together these used 52 vCPU-minutes."]}}